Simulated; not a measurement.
{"formula": "Ca2LaMn2O7", "space_group": "I4/mmm", "property": "magnetic ordering temperature, exchange couplings and magnons", "method": {"name": "r²SCAN linear response, with a classical Monte Carlo", "program": "The DFT code and UppASD 6.0.2"}, "notes": ["These values belong to the calculated collinear order, which may well not be the real one, and another order would have others.", "The spins are turned slightly, with all the electrons free to relax, and the energy is mapped on E = −Σ J e·e over pairs of unit vectors, so a positive J favours parallel spins.", "The response leaves out the U with which the crystal was relaxed.", "The Curie–Weiss temperature is much rougher than an ordering temperature, and can have the wrong sign where couplings compete.", "A coupling's neighbours are the number of such pairs that an atom of its first site has, on average.", "The remaining notes are on the crystal's structure and ground state.", "r²SCAN+U can choose the wrong magnetic order, or give one to a crystal that really has none."], "caution": "Some of these results are doubtful; see the notes after them.", "structure": {"cell": {"a": 3.83, "c": 19.325}, "sites": [["Ca", "4e", 0, 0, 0.1851], ["La", "2a", 0, 0, 0], ["Mn", "4e", 0, 0, 0.3975], ["O", "2b", 0, 0, 0.5], ["O", "4e", 0, 0, 0.3007], ["O", "8g", 0, 0.5, 0.097]], "relaxed_in": "r²SCAN+U (U = 1.7 eV on Mn)", "starting_structure": "a calculated one from the Alexandria database"}, "values": {"curie_temperature_K": 253, "mean_field_temperature_K": 405, "curie_weiss_temperature_K": 405, "model_keeps_the_order": true, "magnon_bandwidth_meV": 96, "spin_wave_stiffness_meV_Å2": 98, "exchange_stiffness_pJ_per_m": 1.9, "mean_spins_with_what_they_induce_μB": {"Mn": 3.5}, "chief_couplings": [{"pair": "Mn–Mn", "distance_Å": 3.83, "neighbours": 4, "J_meV": 19.7}, {"pair": "Mn–Mn", "distance_Å": 3.96, "neighbours": 1, "J_meV": 3.2}, {"pair": "Mn–Mn", "distance_Å": 5.51, "neighbours": 4, "J_meV": -0.38}, {"pair": "Mn–Mn", "distance_Å": 7.66, "neighbours": 4, "J_meV": 5.7}, {"pair": "Mn–Mn", "distance_Å": 10.04, "neighbours": 8, "J_meV": 0.03}]}, "measured": ["Measured: Curie temperature 231 K (layered perovskite, approximate)."], "ground_state": {"method": "r²SCAN+U", "program": "dft", "energy_above_hull_meV_per_atom": 13, "magnetic_order": "ferromagnetic", "kind_of_order_is_decided_in_this_method": false}, "notes_on_the_results": {"notes": ["An oxide or a halide without a gap is often a false metal, whose couplings can be far from the real crystal's.", "In this calculation it is a metal.", "All of one atom's couplings add up to: Mn +105 meV. The model fades them out between 12 and 24 Å, and each sum is of the faded ones, though the chief couplings are given whole.", "In the model this order is stable against every small turn, so no spiral, canting or other order lies lower.", "In one direction its order has next to no stiffness, since its layers or chains are hardly coupled or since couplings cancel, and a lone layer or chain of such spins never quite orders. So the Monte Carlo's figure is only an estimate: the temperature at which the order spreads across the finite sample that was simulated, or across one of its layers. Whether and where the real crystal orders would depend on its anisotropy and on quantum fluctuations, which are left out.", "The magnons are from linear spin-wave theory without anisotropy. Their stiffness is the geometric mean of three principal values that run from 7.2 to 360 meV Å². The higher magnons would be broadened by the electrons' spin flips.", "The response is on a k-mesh of 675 points, with a smearing of 0.1 eV.", "A metal's distant couplings converge slowly. In our test on 142 metals of up to 16 atoms, by the force theorem, a k-mesh 1.5 times as fine, with the couplings faded out by 36 Å, changed the mean-field temperature by a median 1%. It changed those stiffnesses and magnon speeds that we would give as values by a median 3%, and one in ten by over 14%, and it reversed the order's stability against small turns in 9 of the metals.", "The remaining notes are on the crystal's structure and ground state.", "Another structure of this formula, one from OQMD in space group Cmcm, lies 10 meV per atom below the crystal.", "The magnetic order is undecided, since the lowest states are too close to rank with confidence.", "The Mn ions lie on a symmetry axis and, by a rough count from the net moment, may have their d level partly filled, and no run started from a Jahn–Teller distortion that alternates from ion to ion. So r²SCAN+U could have missed a gap that needs such a distortion, or an order of the orbitals or charges.", "The crystal comes out as a metal with its U, which suits insulators: a U favours moments, and an order of charges or orbitals that would open a gap can be missed."]}, "run_times": {"this_property": ["r²SCAN single point (12 atoms, 100 k-points, spin-polarised, light settings): 20 s on 4 vCPUs (Intel Xeon).", "r²SCAN single point with exchange couplings (12 atoms, 675 k-points, spin-polarised): 9.3 min on 4 vCPUs (Intel Xeon).", "UppASD, classical Heisenberg Monte Carlo temperature scan with the model's ground state and spin waves (2 spins and 841 couplings per cell, supercells of some thousands of spins): 6.0 min on 2 vCPUs (AMD EPYC).", "Together these used 50 vCPU-minutes."]}}